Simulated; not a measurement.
{"material": "amorphous Si₆₀C₄₀ at 2.417 g/cm³", "nominal_atomic_percent": {"C": 40.0, "Si": 60.0}, "how_its_cells_were_made": "Learned potentials (NEPs) cooled 6 melts of about 100 atoms (starting temperature 3200 to 3600 K) at 7.2 to 500 K/ps, at the stated density. Of several coolings of each, the amorphous one of lowest energy was annealed by the learned potential PET-MAD. The amorphous ones were 1 from NEP89 and 5 from the NEP fitted to PBEsol. VASP, in r²SCAN+rVV10 without spin, then relaxed each glass's atoms at 0 K. Springs hindered gas molecules from forming while it was hot. The density is an input. So fast a quench leaves far more dangling bonds than a real film has, and the composition may really crystallise or unmix.", "cell": "Number 3 of 6. One cell's values scatter about the glass's.", "atoms_in_the_cell": {"C": 40, "Si": 60}, "structure": {"method": "A learned potential's quench, last relaxed in r²SCAN+rVV10 by our DFT code.", "cubic_cell_side_angstrom": 11.416, "positions_angstrom": {"C": [[10.57, 10.65, 8.51], [8.22, 0.21, 2.65], [7.2, 4.74, 5.2], [11.38, 9.72, 11.38], [1.99, 4.6, 4.33], [11.22, 4.58, 2.14], [7.67, 9.37, 0.33], [6.85, 6.48, 2.38], [1.58, 7.47, 0.17], [10.41, 2.22, 3.87], [4.85, 4.35, 3.43], [8.71, 8.74, 3.37], [4.6, 1.88, 1.71], [1.97, 0.55, 0.36], [3.64, 7.91, 2.56], [6.1, 7.8, 4.94], [9.36, 8.15, 9.46], [1.58, 2.56, 1.99], [3.04, 11.09, 3.11], [3.09, 8.36, 5.71], [7.52, 6.26, 10.61], [9.77, 7.01, 0.91], [5.67, 9.74, 2.63], [7.75, 3.35, 2.72], [4.97, 7.49, 0.06], [4.95, 11.07, 10.61], [5.32, 1.43, 3.1], [7.35, 1.65, 0.06], [8.46, 8.91, 6.65], [8.55, 10.56, 11.08], [10.4, 1.36, 0.87], [4.36, 5.55, 6.25], [6.33, 9.15, 9.08], [5.94, 4.33, 0.51], [9.36, 3.93, 11.19], [6.62, 6.74, 7.76], [3.06, 5.03, 1.18], [11.3, 10.84, 2.94], [7.4, 1.53, 5.48], [5.18, 10.75, 5.47]], "Si": [[1.69, 4.37, 2.41], [8.72, 7.01, 2.55], [11.15, 2.62, 2.21], [1.52, 2.4, 11.42], [9.29, 0.9, 6.03], [8.69, 0.61, 0.9], [4.89, 8.99, 5.93], [10.53, 6.65, 8.99], [9.99, 9.82, 10.11], [2.83, 1.16, 1.92], [0.86, 6.15, 4.78], [10.52, 5.26, 0.56], [6.64, 5.47, 9.14], [9.13, 3.67, 4.0], [0.81, 9.59, 8.13], [1.55, 9.08, 10.53], [9.51, 10.29, 7.02], [4.61, 2.72, 4.33], [3.35, 6.98, 0.93], [4.85, 11.12, 3.73], [4.55, 3.89, 1.67], [11.32, 8.15, 1.1], [9.81, 0.4, 3.67], [6.5, 3.17, 5.9], [1.4, 11.11, 4.11], [6.66, 4.8, 3.39], [9.87, 1.13, 8.68], [8.54, 7.69, 11.08], [7.82, 8.56, 5.02], [5.47, 1.38, 0.01], [10.34, 5.54, 3.56], [7.17, 1.61, 3.41], [3.23, 6.98, 7.1], [1.6, 9.5, 5.89], [5.9, 9.08, 10.94], [2.73, 4.37, 10.82], [7.51, 9.87, 2.24], [2.75, 7.45, 4.11], [6.23, 6.16, 6.03], [5.1, 3.8, 10.27], [0.32, 1.63, 5.24], [7.66, 3.38, 0.73], [0.7, 7.04, 7.15], [10.57, 2.43, 10.74], [6.25, 6.18, 0.54], [0.22, 11.29, 1.01], [3.69, 5.4, 4.46], [7.81, 8.19, 8.26], [3.83, 9.69, 1.95], [10.78, 9.03, 3.35], [2.33, 2.97, 5.16], [6.04, 11.0, 8.97], [7.89, 0.57, 9.94], [5.21, 8.03, 8.04], [6.27, 0.25, 6.47], [0.87, 6.0, 10.57], [4.33, 3.73, 6.83], [8.78, 5.04, 9.78], [5.58, 7.86, 3.1], [3.2, 10.62, 11.2]]}}, "density": {"method": "It's an input.", "g_per_cm3": 2.42}, "pressure": {"method": "The static pressure at that density, in r²SCAN+rVV10 by our DFT code.", "known_error": "It was within 1.5 GPa of VASP's in 19 films. It depends on the quench, and isn't a prediction of a deposited film's stress.", "gpa": -7.4}, "thermal_conductivity": {"method": "Calculated by the harmonic theory of Allen and Feldman, in r²SCAN+rVV10 without spin, by our plane-wave PAW DFT code. That relaxed the cell's atoms again at its volume, to 0.003 eV/Å, and found its force constants by perturbation theory, at 500 eV and the k-point (¼, ¼, ¼). They were interpolated to 4×4×4 wavevectors, with the long-ranged forces of the Born charges. A mode's diffusivity sums its couplings to the others by the heat flux, and we gave that sum's delta function a Gaussian's standard deviation of 1.4 meV, which is four spacings of the lower half of the modes. The modes have Bose–Einstein statistics, and the structure is frozen at every temperature. Anharmonicity, the long free paths of sound waves, any electrons' heat and a film's interfaces are left out.", "known_error": "It failed its check, and can read far too low. For 17 films of silicon nitride, silicon and carbon at room temperature, it gave a median 0.7 of the measured value, and 0.4 to 1.0 for eight in ten. It told them apart no better than one constant does. Hydrogenated silicon came out at a third of the measured value, and a bulk diamond-like carbon at under a tenth. Three carbon films read 0.8 to 1.5 at room temperature, and 0.4 to 0.9 at 100 K.", "cautions": ["Some of these results are doubtful; see the notes after them."], "at_300_k_w_per_m_k": 0.88, "along_x_y_and_z_at_300_k_w_per_m_k": [1.03, 0.934, 0.677], "by_temperature_w_per_m_k": {"100 K": 0.397, "150 K": 0.599, "200 K": 0.732, "250 K": 0.82, "300 K": 0.88, "400 K": 0.951, "500 K": 0.989, "600 K": 1.01}, "notes_on_the_results": {"cautions": ["In this cell, halving or doubling the Gaussian changes the value at 100 K by 13%."]}}, "dielectric_response": {"method": "Perturbation theory in r²SCAN+rVV10 by our DFT code, on a shifted 2×2×2 mesh, with the ions' part from the harmonic modes at Γ. One soft mode can dominate that part in a cell.", "known_error": "These weren't checked against measurements, and defect levels in a quenched cell's gap can inflate them. In 16 cells the electronic constant was a median 7% above that of a method in VASP, and the static one 11%.", "electronic_dielectric_constant": 12.7, "static_dielectric_constant": 19.3, "mean_born_charges_e": {"C": -2.86, "Si": 1.91}}, "notes_on_the_results": {"remarks": ["The cells that count have small voids, as 2% of their volume lies over 2.5 Å from any atom."]}, "run_times": ["r²SCAN+rVV10 relaxation, perturbation theory with a field and Allen–Feldman sums in our DFT code (100 atoms): 796 s on 16 vCPUs (AMD EPYC)."]}